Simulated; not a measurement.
{"formula": "Cu2CdSnSeS3", "space_group": "Cm", "property": "relaxed structure and formation energy", "method": {"name": "r²SCAN", "program": "dft", "known_error": "On compounds other than oxides and halides in our tests, it missed measured formation enthalpies by 0.06 eV per atom and volumes by 1.6% on average. Its competing phases and elements may have used any of our builds. Put on one zero, their energies agreed within 0.13 meV per atom in nine of ten, but about one magnetic run in fifty ended in another state."}, "notes": ["A learned potential took the relaxation's first steps, and DFT finished it. No distortion of lower symmetry was looked for, except any that an order of spins or orbitals brings, so the crystal may be unstable against one.", "The values with spin–orbit coupling rest on a further run, with no atom moved. All the others leave it out.", "The hull is built from a list of measured and predicted phases of these elements, in the same method. Most of those were relaxed by a learned potential and then loosely by DFT, which in a few left the potential's cell as it was.", "In our tests the cohesive energies of 22 transition metals missed by 0.4 eV per atom on average, and a compound carries its elements' errors in proportion.", "A label such as S1 counts that element's sites, in the structure's order.", "The formation energy is relative to fcc Cu, hcp Cd, grey Sn, trigonal Se and orthorhombic S₈.", "Our list of phases has no other structure of this formula, so none was compared.", "r²SCAN puts Cu's and Ag's filled d levels too high, so such a compound's gap is typically 0.6 to 1.1 eV too narrow, and can close."], "caution": "Some of these results are doubtful; see the notes after them.", "structure": {"cell": {"a": 7.983, "b": 7.986, "c": 6.79, "beta": 125.66}, "sites": [["Cu", "4b", 0, 0.2354, 0], ["Cd", "2a", 0.4931, 0, 0.4782], ["Sn", "2a", 0.9869, 0, 0.4844], ["Se", "2a", 0.3792, 0, 0.773], ["S", "2a", 0.8859, 0, 0.7622], ["S", "4b", 0.3524, 0.2596, 0.2079]], "relaxed_in": "r²SCAN", "before_relaxation": {"source": "a calculated one from the Open Quantum Materials Database", "space_group": "Cm", "cell": {"a": 8.04, "b": 8.051, "c": 6.852, "beta": 125.56}, "sites": [["Cu", "4b", 0, 0.2378, 0], ["Cd", "2a", 0.4972, 0, 0.4816], ["Sn", "2a", 0.986, 0, 0.4843], ["Se", "2a", 0.3795, 0, 0.7723], ["S", "2a", 0.8896, 0, 0.7675], ["S", "4b", 0.3532, 0.2587, 0.2088]]}}, "values": {"formation_energy_eV_per_atom": -0.506, "energy_above_hull_meV_per_atom": 17, "cohesive_energy_eV_per_atom": 3.44, "band_gap_eV": 0.23, "gap_is_direct": true, "least_direct_gap_eV": 0.23, "density_g_per_cm3": 5.04, "volume_Å3_per_atom": 21.99, "magnetic_order": "none", "formation_energy_with_spin_orbit_eV_per_atom": -0.504, "band_gap_with_spin_orbit_eV": 0.22, "least_direct_gap_with_spin_orbit_eV": 0.22, "dimensions_of_bonding": 3, "is_polar": true, "nearest_neighbours_Å": {"Cu–S": 2.29, "Sn–S": 2.45, "Cu–Se": 2.46, "Cd–S": 2.55}, "neighbours": {"Cu": "3 S (1 at 2.29 and 2 at 2.31 Å) and 1 Se at 2.46 Å [CuS₃Se tetrahedron, angles 102 to 120°]", "Cd": "3 S at 2.55 Å and 1 Se at 2.64 Å [CdS₃Se tetrahedron, angles 104 to 112°]", "Sn": "3 S at 2.45 Å and 1 Se at 2.55 Å [SnS₃Se tetrahedron, angles 103 to 113°]", "Se": "2 Cu at 2.46 Å, 1 Sn at 2.55 Å and 1 Cd at 2.64 Å", "S1": "2 Cu at 2.29 Å, 1 Sn at 2.45 Å and 1 Cd at 2.55 Å", "S2": "2 Cu at 2.31 Å, 1 Sn at 2.45 Å and 1 Cd at 2.55 Å"}, "shortest_distances_of_other_pairs_Å": {"Cu–Cu": 3.76, "Cu–Cd": 3.83, "Cu–Sn": 3.84, "Cd–Sn": 3.92}, "lowest_mixture_of_other_formulas": [{"formula": "Cu3SnS4", "space_group": "I-42m", "share_of_atoms": 0.667, "formation_energy_eV_per_atom": -0.435, "structure_is_from": "Alexandria"}, {"formula": "CdSe", "space_group": "P6_3mc", "share_of_atoms": 0.167, "formation_energy_eV_per_atom": -0.765, "structure_is_from": "the Materials Project"}, {"formula": "CdS", "space_group": "P6_3mc", "share_of_atoms": 0.083, "formation_energy_eV_per_atom": -0.81, "structure_is_from": "the Materials Project"}, {"formula": "SnSe", "space_group": "Pnma", "share_of_atoms": 0.083, "formation_energy_eV_per_atom": -0.455, "structure_is_from": "the Materials Project"}], "energy_above_that_mixture_meV_per_atom": 17}, "notes_on_the_results": {"notes": ["With a gap as narrow as this crystal's, r²SCAN can put the wrong valley lowest, as it does in Ge.", "Through its 1 Se and 3 S, Cu shares corners with 4 Cu (Cu–S/Se–Cu 110 to 120°), 4 Cd and 4 Sn. Through its 1 Se and 3 S, Cd shares corners with 8 Cu and 4 Sn. Through its 1 Se and 3 S, Sn shares corners with 8 Cu and 4 Cd.", "No moments survive from a start with parallel spins.", "The band gap is direct, at Γ.", "Spin–orbit coupling changes the gap by at most a third, and on average narrows the direct gaps by under a third of the least one, so the bands are taken not to be inverted by it."]}, "run_times": {"relaxation_and_ground_state": ["The learned potential PET-MAD, first guess at the structure, which DFT may not use (8 atoms): 11 s on 4 vCPUs (AMD EPYC).", "r²SCAN single point, 6 runs (8 atoms): from 13 s (75 k-points) to 30 s (245 k-points) on 4 vCPUs (AMD EPYC), summing to 2.1 min.", "r²SCAN relaxation (8 atoms, 5×5×5 k-mesh, 5 steps): 10 s on 16 vCPUs (AMD EPYC).", "r²SCAN single point with band energies (8 atoms, 128 k-points, bands at 186 k-points): 18 s on 16 vCPUs (AMD EPYC).", "r²SCAN single point with band energies (8 atoms, 128 k-points, bands at 5 k-points): 18 s on 4 vCPUs (AMD EPYC).", "r²SCAN+SOC single point with band energies, 2 runs (8 atoms, 75 k-points): 14 s (bands at 10 k-points) and 16 s (with a search for the band edges over many further k-points) on 16 vCPUs (AMD EPYC).", "Together these used 26 vCPU-minutes."]}}